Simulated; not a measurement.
{"subject": "Diffusion of one Hf adatom on Cu(100)", "series": ["Adatoms on Cu(100), in which the adatom changes", "Hf adatoms on metals' fcc (100) faces, in which the substrate's metal changes"], "substrate": "The cell has Cu₈₀ and one adatom, in 10.07 × 10.07 Å at 90°, and is 22.6 Å high. It was cut from the fcc crystal (a = 3.561 Å in r²SCAN+rVV10), with close-packed rows along x, and its lowest 32 atoms are held. The clean slab was relaxed in each semilocal method, also from one random shake, which found nothing lower by over 0.02 eV. No other reconstruction was tried, whatever the real face does.", "method": {"r²SCAN+rVV10": "Plane-wave PAW in the DFT code, with a cutoff of 450 eV (the middle of a smooth one), 3 × 3 k-points centred on Γ, Gaussian smearing of 0.15 eV extrapolated to zero, and a dipole correction. Spin is collinear, with a free moment. Each site and saddle is converged to 0.03 eV/Å on DFT's own forces, and each saddle's DFT curvature along its path is negative or nearly zero, unless a doubt says otherwise. Forces had an SCF tolerance of 1e-6 eV an atom, which is looser than the default. Each energy had the default, and the program's search for lower electronic states.", "PBEsol": "Converged in the same way at its own lattice constant (+0.1%), with a cutoff of 420 eV. Its points began at r²SCAN+rVV10's, and it had no search of its own for other sites or paths.", "RPBE": "Converged in the same way at its own lattice constant (+3.2%), with a cutoff of 420 eV. Its points began at r²SCAN+rVV10's, and it had no search of its own for other sites or paths.", "search": "The learned potential PET-MAD-S v1.6.0, corrected to this case's 15 r²SCAN+rVV10 points, proposed the structures. From 5 unlike places it found 1 site and traced 1 path between sites, and 2 exchanges with one surface atom, of which DFT followed the lowest if it came within about 0.6 eV of the hops. Every energy here is DFT's, but which sites a saddle joins, and the stability of each point in other directions, rest on that corrected potential.", "left_out": "The energies have no zero-point or thermal part, and no spin–orbit coupling. The cell is neutral, and the surface has no defects but those named."}, "known_errors": ["Against 87 measured barriers on flat faces, mostly of metals, r²SCAN+rVV10's median error is 26% (0.08 eV), more often too high than too low, which misses our mark of 20%. Between cases that share an adatom or a substrate and differ by over 0.1 eV, it has the right order in 169 of 186 pairs, with a mean error of 47% of the mean difference. The measurements have errors too, and those of different laboratories sometimes differ severalfold. On the 67 that all three have, the median errors are 25% in r²SCAN+rVV10, 26% in PBEsol and 19% in RPBE.", "Against 26 measured adsorption energies of metal atoms, nearly all on metals, r²SCAN+rVV10's median error is 26% (0.53 eV; always guessing the measured median gives 15%), and it binds too strongly in 21. That misses our mark of 10%.", "A harder search from other starts, begun on another potential, was made for 24 random cases of this sort. It changed none of 31 barriers by over 0.03 eV, and 2 more had a value in only one of the searches. Rearranged structures are only met by chance, and it met one over 0.1 eV below the usual search's lowest in 1 of those cases. In one its lowest site was 1.6 eV (20%) higher.", "In 15 random cases on flat metals, two more layers with a finer k-mesh and more vacuum changed barriers by a mean of 0.01 eV (2% of their mean size) and at most 0.03 eV, and adsorption energies by a mean of 0.04 eV (1% or less of their mean size) and at most 0.14 eV. In 1 case the larger cell gave no barrier. In one more the two cells' lowest sites were unlike structures, 2.8 eV apart.", "In 11 random cases on flat metals, a wider cell changed barriers by a mean of 0.01 eV (3% of their mean size) and at most 0.07 eV, and adsorption energies by a mean of 0.04 eV (1% of their mean size) and at most 0.11 eV. In one more the two cells' lowest sites were unlike structures, 1.1 eV apart."], "meanings": "An adsorption energy is from the clean slab and the free atom, and is negative where the atom binds. A barrier for hopping is the highest saddle on the lowest route that was found from the adatom's lowest site to a copy of it, less that site's energy. A structure counts as rearranged, and not as a site, if an atom of the slab has left its place, or if the adatom lies over 2 Å below where it would touch the slab from above (by covalent radii). In an exchange the adatom takes a surface atom's place, and that atom becomes the adatom. Its barrier also counts from the lowest site.", "energies_eV": {"barrier for hopping, in the easiest direction": {"r²SCAN+rVV10": 0.562, "PBEsol": 0.591, "RPBE": 0.528}, "barrier for exchange with a surface atom": {"r²SCAN+rVV10": 0.727, "PBEsol": 0.74, "RPBE": 0.552}, "adsorption energy": {"r²SCAN+rVV10": -4.76, "PBEsol": -5.263, "RPBE": -3.916}, "energy after an exchange, from the adatom's lowest site": {"r²SCAN+rVV10": -1.174}}, "agreement_between_methods": ["The barrier for hopping spans 0.063 eV among these 3 methods, or 11% of their mean size.", "The adsorption energy spans 1.347 eV among these 3 methods, or 29% of their mean size.", "Of the easiest hop and exchange, the easiest hop is lower in r²SCAN+rVV10, PBEsol and RPBE.", "They agree on the sign of each energy that more than one of them gives."], "rates_per_second": {"about": "At 25, 100, 250 and 400 °C, for crossing one copy of that saddle from the site that its barrier counts from, by transition-state theory with no tunnelling or recrossing. Every method takes r²SCAN+rVV10's prefactors, which treat the adatom alone, on a held slab, as a quantum harmonic oscillator. The prefactors haven't been checked against measurements, and an error of 0.1 eV in a barrier changes a rate 49-fold at 25 °C and 5.6-fold at 400 °C.", "hopping, in the easiest direction": {"prefactor": "1.8e12, 1.8e12, 1.8e12, 1.8e12 (from vibrations of 2.3, 2.3 and 3.9 THz at the site, and 2.9 and 4.1 THz across the saddle)", "r²SCAN+rVV10": "5.7e2, 4.6e4, 7.0e6, 1.1e8", "PBEsol": "1.8e2, 1.9e4, 3.7e6, 6.8e7", "RPBE": "2.1e3, 1.3e5, 1.5e7, 2.0e8", "fastest_over_slowest": "12, 7.1, 4, 3"}, "exchange with a surface atom": {"prefactor": "1.8e12, 1.8e12, 1.8e12, 1.8e12 (assumed to be that for hopping in the easiest direction, so these rates may be tenfold off or more)", "r²SCAN+rVV10": "9.3e-1, 2.7e2, 1.8e5, 6.5e6", "PBEsol": "5.6e-1, 1.8e2, 1.3e5, 5.2e6", "RPBE": "8.4e2, 6.3e4, 8.7e6, 1.3e8", "fastest_over_slowest": "1.5e3, 3.5e2, 65, 26"}}, "routes_in_r²SCAN+rVV10": {"barrier for hopping, in the easiest direction": "Routes of this height span the whole plane. On the corrected potential one of them has 1 move, of 2.5 Å, and advances by (2.5, 0.0) Å.", "barrier for exchange with a surface atom": "On the corrected potential the Cu atom that is pushed out ends 3.8 Å from where the adatom was."}, "sites_and_saddles_in_r²SCAN+rVV10": {"lowest site": {"place": "a fourfold hollow", "nearest_neighbours_A": "2 Cu at 2.50, 2 Cu at 2.51", "height_over_the_clean_slab's_outermost_atom_A": 1.74, "most_displaced_atom_of_the_slab": "Cu, by 0.06 Å", "adatom's_Bader_charge_e": 1.08, "adatom's_Hirshfeld_moment_muB": 0.0, "change_in_the_work_function_eV": -0.8, "atoms_around_the_adatom_A": "Hf 0.00 0.00 0.00; Cu -1.28 -1.29 -1.71; Cu -1.28 1.30 -1.71; Cu 1.30 -1.29 -1.71; Cu 1.30 1.29 -1.71; Cu 0.01 0.00 -3.48"}, "saddle of the hop": {"energy_over_the_lowest_site_eV": 0.562, "place": "a bridge", "nearest_neighbours_A": "2 Cu at 2.36", "height_over_the_clean_slab's_outermost_atom_A": 1.69, "most_displaced_atom_of_the_slab": "Cu, by 0.25 Å", "adatom's_Bader_charge_e": 1.08, "adatom's_Hirshfeld_moment_muB": 0.0, "change_in_the_work_function_eV": -0.74, "adatom's_rough_share_of_the_motion_along_the_path": 0.91, "atoms_around_the_adatom_A": "Hf 0.00 0.00 0.00; Cu -1.45 0.00 -1.86; Cu 1.45 0.00 -1.85; Cu -1.24 2.42 -1.56; Cu -1.24 -2.42 -1.56; Cu 1.24 -2.42 -1.56; Cu 1.24 2.42 -1.56; Cu 0.00 -1.26 -3.45; Cu 0.00 1.26 -3.45; Cu -3.81 0.00 -1.70; Cu 3.82 0.00 -1.70"}, "saddle of the exchange": {"energy_over_the_lowest_site_eV": 0.727, "nearest_neighbours_A": "2 Cu at 2.44, 1 Cu at 2.45, 1 Cu at 2.61", "height_over_the_clean_slab's_outermost_atom_A": 1.32, "most_displaced_atom_of_the_slab": "Cu, by 1.34 Å, with its neighbours 2 Cu at 2.26, 1 Hf at 2.45, 1 Cu at 2.51, 1 Cu at 2.52 Å", "adatom's_Bader_charge_e": 1.26, "adatom's_Hirshfeld_moment_muB": 0.0, "change_in_the_work_function_eV": -0.54, "adatom's_rough_share_of_the_motion_along_the_path": 0.25, "atoms_around_the_adatom_A": "Hf 0.00 0.00 0.00; Cu -1.00 1.76 -1.36; Cu 1.76 -1.00 -1.36; Cu -1.68 -1.68 -0.56; Cu 1.61 1.61 -1.28; Cu 0.30 0.30 -2.93; Cu -2.18 0.34 -3.00; Cu 0.34 -2.18 -3.00; Cu -3.62 -0.77 -1.30; Cu -0.77 -3.62 -1.30; Cu -3.45 1.67 -1.31; Cu 1.67 -3.45 -1.31"}, "end of the exchange": {"energy_over_the_lowest_site_eV": -1.174, "nearest_neighbours_A": "1 Cu at 2.59, 2 Cu at 2.61, 2 Cu at 2.67, 1 Cu at 2.69, 2 Cu at 2.71, 1 Cu at 2.80", "height_over_the_clean_slab's_outermost_atom_A": 0.36, "most_displaced_atom_of_the_slab": "Cu, by 2.72 Å, with its neighbours 1 Cu at 2.37, 2 Cu at 2.46, 1 Hf at 2.59 Å", "place": "in the place of the atom that it pushed out", "adatom's_Bader_charge_e": 1.55, "adatom's_Hirshfeld_moment_muB": 0.0, "change_in_the_work_function_eV": -0.19, "atoms_around_the_adatom_A": "Hf 0.00 0.00 0.00; Cu -1.54 -1.54 1.41; Cu 2.59 -0.08 -0.38; Cu -0.09 2.58 -0.38; Cu -0.13 -2.65 -0.27; Cu -2.65 -0.13 -0.27; Cu 1.19 1.19 -2.10; Cu 1.16 -1.33 -2.06; Cu -1.33 1.17 -2.06; Cu -1.32 -1.32 -2.08; Cu 2.39 2.39 -0.33; Cu 2.38 -2.56 -0.32; Cu -2.56 2.39 -0.32; Cu -2.65 -2.65 -0.36; Cu -0.07 -0.07 -3.87"}}, "clean_surface": {"work_function_eV": {"r²SCAN+rVV10": 4.6, "PBEsol": 4.63, "RPBE": 4.31}, "top_layer's_d_band_centre_from_the_Fermi_level_eV": {"r²SCAN+rVV10": {"Cu": -2.51}}}, "free_atom": {"moment_muB": {"r²SCAN+rVV10": 2.0, "PBEsol": 2.0, "RPBE": 2.0}}, "run_times": ["r²SCAN+rVV10 relaxation of a bulk metal in the DFT code (1 atoms): 8 s on 8 vCPUs (AMD EPYC).", "r²SCAN+rVV10 relaxation of a clean slab (80 atoms): 375 s on 16 vCPUs (AMD EPYC).", "search for sites and paths on the learned potential PET-MAD-S v1.6.0 (81 atoms): 168 s on 8 vCPUs (AMD EPYC).", "r²SCAN+rVV10 single points that steer the search in the DFT code, 4 runs (81 atoms): 236 to 641 s each on 16 vCPUs (AMD EPYC 9755, Intel Xeon, Intel Xeon 6975P-C).", "search for sites and paths on the learned potential PET-MAD-S v1.6.0, corrected to the DFT points so far, 2 runs (81 atoms): 323 to 418 s each on 8 vCPUs (AMD EPYC).", "r²SCAN+rVV10 points that settle a minimum, and its search for lower states, in the DFT code, 2 runs (81 atoms): 784 to 873 s each on 16 vCPUs (Intel Xeon, Intel Xeon 6975P-C).", "r²SCAN+rVV10 points that settle a saddle, and its search for lower states, in the DFT code, 2 runs (81 atoms): 1,019 to 1,398 s each on 16 vCPUs (AMD EPYC 9755).", "r²SCAN+rVV10 single point of a clean slab, with the search for lower states, in the DFT code (80 atoms): 395 s on 16 vCPUs (AMD EPYC).", "r²SCAN+rVV10 states of a free atom in the DFT code (1 atoms): 61 s on 8 vCPUs (AMD EPYC).", "r²SCAN+rVV10 single points for the adatom's vibrations in the DFT code, 2 runs (81 atoms): 318 to 387 s each on 16 vCPUs (AMD EPYC 9755, Intel Xeon).", "PBEsol relaxation of a bulk metal in the DFT code (1 atoms): 7 s on 8 vCPUs (AMD EPYC).", "PBEsol relaxation of a clean slab, 2 runs (80 atoms): 21 to 191 s each on 16 vCPUs (AMD EPYC).", "PBEsol single point of a clean slab, with the search for lower states, in the DFT code (80 atoms): 195 s on 16 vCPUs (AMD EPYC).", "PBEsol states of a free atom in the DFT code (1 atoms): 22 s on 8 vCPUs (AMD EPYC).", "PBEsol points that settle a minimum, and its search for lower states, in the DFT code (81 atoms): 571 s on 16 vCPUs (Intel Xeon).", "PBEsol points that settle a saddle, and its search for lower states, in the DFT code, 2 runs (81 atoms): 392 to 838 s each on 16 vCPUs (AMD EPYC, Intel Xeon).", "RPBE relaxation of a bulk metal in the DFT code (1 atoms): 6 s on 8 vCPUs (AMD EPYC).", "RPBE relaxation of a clean slab, 2 runs (80 atoms): 19 to 221 s each on 16 vCPUs (AMD EPYC).", "RPBE single point of a clean slab, with the search for lower states, in the DFT code (80 atoms): 235 s on 16 vCPUs (AMD EPYC).", "RPBE states of a free atom in the DFT code (1 atoms): 27 s on 8 vCPUs (AMD EPYC).", "RPBE points that settle a minimum, and its search for lower states, in the DFT code (81 atoms): 538 s on 16 vCPUs (AMD EPYC 9755).", "RPBE points that settle a saddle, and its search for lower states, in the DFT code, 2 runs (81 atoms): 659 to 876 s each on 16 vCPUs (Intel Xeon, Intel Xeon 6975P-C)."]}